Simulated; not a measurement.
{"formula": "Pd4AuSb", "space_group": "C2/m", "property": "relaxed structure and formation energy", "method": {"name": "r²SCAN", "program": "dft", "known_error": "On alloys and other crystals with few anions or none in our tests, it missed measured formation enthalpies by 0.05 eV per atom and volumes by 1.5% on average. Its competing phases and elements may have used any of our builds. Put on one zero, their energies agreed within 0.13 meV per atom in nine of ten, but about one magnetic run in fifty ended in another state."}, "notes": ["A learned potential took the relaxation's first steps, and DFT finished it. No distortion of lower symmetry was looked for, except any that an order of spins or orbitals brings, so the crystal may be unstable against one.", "The values with spin–orbit coupling rest on a further run, with no atom moved. All the others leave it out.", "The hull is built from a list of measured and predicted phases of these elements, in the same method. Most of those were relaxed by a learned potential and then loosely by DFT, which in a few left the potential's cell as it was.", "In our tests the cohesive energies of 22 transition metals missed by 0.4 eV per atom on average, and a compound carries its elements' errors in proportion.", "The states at the Fermi level are averaged over about 0.1 eV.", "A label such as Pd1 counts that element's sites, in the structure's order.", "The formation energy is relative to fcc Pd (ferromagnetic in r²SCAN, unlike the real metal; the moments lower that metal by about 10 meV per Pd atom), fcc Au and rhombohedral Sb.", "Our list of phases has no other structure of this formula, so none was compared."], "structure": {"cell": {"a": 8.884, "b": 3.981, "c": 5.82, "beta": 109.09}, "sites": [["Pd", "4i", 0.335, 0, 0.1699], ["Pd", "4i", 0.3335, 0, 0.6661], ["Au", "2a", 0, 0, 0], ["Sb", "2c", 0, 0, 0.5]], "relaxed_in": "r²SCAN", "before_relaxation": {"source": "a calculated one from the Alexandria database", "space_group": "C2/m", "cell": {"a": 8.971, "b": 4.01, "c": 5.872, "beta": 108.87}, "sites": [["Pd", "4i", 0.3341, 0, 0.1695], ["Pd", "4i", 0.3341, 0, 0.6659], ["Au", "2a", 0, 0, 0], ["Sb", "2c", 0, 0, 0.5]]}}, "values": {"formation_energy_eV_per_atom": -0.269, "energy_above_hull_meV_per_atom": 55, "cohesive_energy_eV_per_atom": 4.0, "band_gap_eV": 0.0, "states_at_fermi_level_per_eV_per_atom": 0.41, "unenhanced_sommerfeld_coefficient_mJ_per_K2_per_mol_of_atoms": 0.97, "density_g_per_cm3": 12.71, "volume_Å3_per_atom": 16.21, "magnetic_order": "none", "formation_energy_with_spin_orbit_eV_per_atom": -0.266, "band_gap_with_spin_orbit_eV": 0.0, "states_at_fermi_level_with_spin_orbit_per_eV_per_atom": 0.42, "dimensions_of_bonding": 3, "is_polar": false, "nearest_neighbours_Å": {"Pd–Pd": 2.78, "Pd–Sb": 2.8, "Pd–Au": 2.81}, "neighbours": {"Pd1": "7 Pd at 2.78 to 2.93 Å, 3 Au (1 at 2.81 and 2 at 2.84 Å) and 2 Sb at 2.82 Å [cuboctahedron]", "Pd2": "7 Pd at 2.78 to 2.93 Å, 3 Sb (1 at 2.80 and 2 at 2.83 Å) and 2 Au at 2.84 Å [cuboctahedron]", "Au": "10 Pd (2 at 2.81 and 8 at 2.84 Å) and 2 Sb at 2.91 Å [cuboctahedron]", "Sb": "10 Pd (2 at 2.80, 4 at 2.82 and 4 at 2.83 Å) and 2 Au at 2.91 Å [cuboctahedron]"}, "shortest_distances_of_other_pairs_Å": {"Au–Au": 3.98, "Sb–Sb": 3.98}, "lowest_mixture_of_other_formulas": [{"formula": "Pd5Au2Sb", "space_group": "I4/mmm", "share_of_atoms": 0.667, "formation_energy_eV_per_atom": -0.273, "structure_is_from": "Alexandria"}, {"formula": "Pd20Sb7", "space_group": "R-3", "share_of_atoms": 0.3, "formation_energy_eV_per_atom": -0.439, "structure_is_from": "the Materials Project"}, {"formula": "Pd5Sb", "space_group": "C2/m", "share_of_atoms": 0.033, "formation_energy_eV_per_atom": -0.315, "structure_is_by_analogy": true}], "energy_above_that_mixture_meV_per_atom": 55}, "notes_on_the_results": {"notes": ["No lower state came from starting with parallel spins."]}, "run_times": {"relaxation_and_ground_state": ["The learned potential PET-MAD, first guess at the structure, which DFT may not use (6 atoms): 11 s on 4 vCPUs (Intel Xeon).", "r²SCAN single point, 5 runs (6 atoms): from 16 s (100 k-points, spin-polarised) to 38 s (972 k-points) on 4 vCPUs (Intel Xeon), summing to 2.1 min.", "r²SCAN relaxation, 2 runs (6 atoms): 12 s (972 k-points, 5 steps) and 14 s (450 k-points, 6 steps) on 16 vCPUs.", "r²SCAN single point with band energies (6 atoms, 480 k-points, bands at 596 k-points): 8 s on 16 vCPUs (AMD EPYC).", "r²SCAN single point with density of states (6 atoms, 240 k-points, 1,920-point k-mesh for the density of states): 11 s on 16 vCPUs (Intel Xeon).", "r²SCAN+SOC single point with density of states (6 atoms, 240 k-points, 1,920-point k-mesh for the density of states): 49 s on 16 vCPUs (Intel Xeon).", "Together these used 34 vCPU-minutes."]}}